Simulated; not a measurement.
{"formula": "YHg3", "space_group": "P6_3/mmc", "property": "plasma frequency and Fermi velocity", "method": {"name": "r²SCAN", "program": "The DFT code and BoltzTraP2 26.3.1", "known_error": "In our tests on 28 metals, its plasma frequencies missed the measured ones by 13% in the median and were mostly too high, most of all in the magnets Fe and FeSn, at 1.7 and 2.6 times the measured."}, "notes": ["BoltzTraP2 interpolated the bands from 616 irreducible k-points. The sums over the Fermi surface are at 300 K, without spin–orbit coupling. The plasma frequency is Drude's, unscreened. All electrons are taken to have one mean free path λ, which isn't calculated. Correlations that make electrons heavier are left out."], "structure": {"cell": {"a": 6.611, "c": 4.941}, "sites": [["Y", "2c", "1/3", "2/3", 0.25], ["Hg", "6h", 0.8347, 0.6694, 0.25]], "relaxed_in": "r²SCAN", "starting_structure": "a measured one from the Crystallography Open Database"}, "values": {"plasma_frequency_eV": 5.14, "rms_fermi_velocity_1e5_m_per_s": 7.22, "resistivity_times_mean_free_path_1e-16_ohm_m2": 14.0, "lowest_plasma_frequency_eV": 5.05, "highest_plasma_frequency_eV": 5.19, "resistivity_times_mean_free_path_along_best_axis_1e-16_ohm_m2": 13.8, "resistivity_times_mean_free_path_along_worst_axis_1e-16_ohm_m2": 14.4}, "ground_state": {"method": "r²SCAN", "program": "dft", "energy_above_hull_meV_per_atom": 0, "magnetic_order": "none"}, "notes_on_the_results": {"notes": ["The plasma frequency is 5.19 eV in the ab plane and 5.05 along c, with a root mean square of 5.14. On their own k-mesh, these sums have 0.45 states per eV and atom at the Fermi level.", "The resistivity times λ is 13.8 × 10⁻¹⁶ Ω m² in the ab plane and 14.4 along c, with a harmonic mean of 14.0."]}, "run_times": {"this_property": ["r²SCAN single point with band energies, 2 runs (8 atoms, 288 k-points): 18 s (bands at 48 k-points) and 23 s (bands at 98 k-points) on 4 vCPUs (AMD EPYC).", "r²SCAN single point with band energies, 5 runs (8 atoms, 288 k-points): from 10 s (bands at 240 k-points) to 21 s (bands at 616 k-points) on 16 vCPUs (AMD EPYC), summing to 75 s.", "BoltzTraP2, band interpolation and Boltzmann transport, 4 runs (8 atoms): from 8 s (6 bands, 48 irreducible k-points) to 11 s (6 bands, 616 irreducible k-points) on 4 vCPUs (AMD EPYC), summing to 35 s.", "Together these used 25 vCPU-minutes."]}}